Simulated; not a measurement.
{"formula": "BaMg2Ga", "space_group": "Cmcm", "property": "optical response and colour of a metal", "method": {"name": "r²SCAN", "program": "dft", "known_error": "In our tests on 21 metals, its reflectance near 633 nm missed the measured one by 4 percentage points in the median, but by 19 to 28 in copper, TiN and AuAl₂, and in an earlier test by 38 in VN."}, "notes": ["The spectrum is that of independent particles, without local fields or spin–orbit coupling. The free electrons' damping isn't calculated, but taken as 0.1 eV. The transitions between bands are smeared by 0.1 eV, and their lifetimes, which would smooth peaks and dips, are left out.", "A reflectance is a flat surface's at normal incidence, and the colour is that of its mirror reflection in daylight. They and ε are means over polarisations. The film is free-standing and has that mean ε, and the sunlight is AM1.5G. The sphere is far smaller than the wavelength, and a value for a range is a mean over photon energy.", "The lowest plasmon is taken as the first energy at which ε₁ rises through zero with an ε₂ under 2, or under 5 if that zero is sharp. The strongest peak of energy loss can lie far higher. Over 8 eV ε₁ often grazes zero, so the plasmon can be many eV wide, and another zero could have counted. Its energy hasn't been tested against measurement."], "structure": {"cell": {"a": 4.625, "b": 12.637, "c": 8.034}, "sites": [["Ba", "4c", 0, 0.0519, 0.25], ["Mg", "8f", 0, 0.3291, 0.0617], ["Ga", "4c", 0, 0.7743, 0.25]], "relaxed_in": "r²SCAN", "starting_structure": "a calculated one from the Alexandria database"}, "values": {"unscreened_plasma_energy_of_free_electrons_eV": 3.15, "least_unscreened_plasma_energy_over_polarisations_eV": 2.85, "polarisation_of_plasmon_and_onset": "along a", "lowest_plasmon_eV": 9.92, "interband_onset_eV": null, "reflectance_percent": {"450 nm": 61, "550 nm": 56, "633 nm": 56, "650 nm": 57}, "permittivity_at_633_nm": {"ε1": -3.2, "ε2": 23}, "interband_ε2": {"0.5 eV": 30, "0.75 eV": 24, "1 eV": 25, "1.25 eV": 23, "1.5 eV": 24, "2 eV": 22, "3 eV": 8.5, "5 eV": 3.5}, "plasmonic_quality_−ε1/ε2_at_633_nm": 0.14, "colour_CIELAB": {"L*": 80, "a*": 0, "b*": -4, "C*": 4}, "sunlight_absorbed_by_an_opaque_piece_percent": 43, "daylight_through_a_10_nm_film_percent": 22, "width_of_hyperbolic_range_eV": 0.0, "absorption_of_a_small_sphere_in_water_um2_per_um3": {"400 to 700 nm": 16, "700 to 1350 nm": 5.5}, "mean_interband_ε2_from_800_to_2500_nm": 25}, "ground_state": {"method": "r²SCAN", "program": "dft", "energy_above_hull_meV_per_atom": 20, "magnetic_order": "none"}, "notes_on_the_results": {"notes": ["The free electrons' plasma energy is 3.15 eV (3.6 along a, 2.9 along b and 2.8 along c). The plasmon is given for light polarised along a, where the crystal conducts best. That polarisation's ε₁ first rises through zero at 0.75 eV, but with an ε₂ of 21 that is too damped to count as a plasmon. The lowest zero that is sharp, or has little loss, is the plasmon at 9.92 eV.", "For light polarised along a, the ε₂ of the transitions between bands is already over 1 at 0.3 eV, the lowest energy that is looked at, so no onset is given. A clear window, in which it stays under 1 just above the plasmon, is looked for only where the plasmon lies under 5 eV.", "At 633 nm, by axis, ε is −4.2 + 21i along a, −0.38 + 12i along b and −4.9 + 36i along c. Depending on the polarisation, it reflects 58% along a, 46% along b and 65% along c, a contrast of 19 points.", "The absorption of a small sphere of it in water has no strong, clear peak between 0.5 and 5 eV, but rises to 150 μm² per μm³ by 5 eV. The sphere's plasmon needs ε₁ near −3.5 and a small ε₂.", "From 2.49 eV to 3.04 eV, ε₁ is negative for one polarisation and positive for another, and that is the widest of several such stretches. But to count as hyperbolic it has to be larger in size than ε₂ in both, and no such range is 0.05 eV wide. Within that stretch it comes nearest at 2.72 eV, where ε is −11 + 14i along a, 0.91 + 11i along b and −13 + 9.1i along c."]}, "run_times": {"this_property": ["r²SCAN single point with independent-particle optics (8 atoms, 300 k-points, 118 bands, k·p interpolation between the k-points): 95 s on 4 vCPUs (AMD EPYC)."]}}